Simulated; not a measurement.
{"formula": "Sr3Rh2Ga9", "space_group": "Immm", "property": "plasma frequency and Fermi velocity", "method": {"name": "r²SCAN", "program": "The DFT code and BoltzTraP2 26.3.1", "known_error": "In our tests on 28 metals, its plasma frequencies missed the measured ones by 13% in the median and were mostly too high, most of all in the magnets Fe and FeSn, at 1.7 and 2.6 times the measured."}, "notes": ["BoltzTraP2 interpolated the bands from 6422 irreducible k-points. The sums over the Fermi surface are at 300 K, without spin–orbit coupling. The plasma frequency is Drude's, unscreened. All electrons are taken to have one mean free path λ, which isn't calculated. Correlations that make electrons heavier are left out."], "structure": {"cell": {"a": 4.322, "b": 10.314, "c": 12.743}, "sites": [["Sr", "2a", 0, 0, 0], ["Sr", "4i", 0, 0, 0.3144], ["Rh", "4h", 0, 0.2319, 0.5], ["Ga", "2d", 0.5, 0, 0.5], ["Ga", "8l", 0, 0.2844, 0.1159], ["Ga", "8l", 0, 0.3461, 0.3264]], "relaxed_in": "r²SCAN", "starting_structure": "a calculated one from the Alexandria database"}, "values": {"plasma_frequency_eV": 3.33, "rms_fermi_velocity_1e5_m_per_s": 4.98, "resistivity_times_mean_free_path_1e-16_ohm_m2": 24.0, "lowest_plasma_frequency_eV": 2.36, "highest_plasma_frequency_eV": 4.12, "resistivity_times_mean_free_path_along_best_axis_1e-16_ohm_m2": 16.3, "resistivity_times_mean_free_path_along_worst_axis_1e-16_ohm_m2": 45.4}, "ground_state": {"method": "r²SCAN", "program": "dft", "energy_above_hull_meV_per_atom": 77, "magnetic_order": "none"}, "notes_on_the_results": {"notes": ["The plasma frequency is 4.12 eV along a, 3.28 along b and 2.36 along c, with a root mean square of 3.33. On their own k-mesh, these sums have 0.35 states per eV and atom at the Fermi level.", "The resistivity times λ is 16.3 × 10⁻¹⁶ Ω m² along a, 24.1 along b and 45.4 along c, with a harmonic mean of 24.0."]}, "run_times": {"this_property": ["r²SCAN single point with band energies, 15 runs (14 atoms, 160 k-points): from 7 s (bands at 54 k-points) to 79 s (bands at 320 k-points) on 16 vCPUs, summing to 9.0 min.", "BoltzTraP2, band interpolation and Boltzmann transport, 5 runs (14 atoms, 7 bands): from 4 s (54 irreducible k-points) to 43 s (2,236 irreducible k-points) on 4 vCPUs (AMD EPYC), summing to 67 s.", "BoltzTraP2, band interpolation and Boltzmann transport (14 atoms, 7 bands, 6,422 irreducible k-points): 2.1 min on 32 vCPUs (Intel Xeon).", "Together these used 3.6 vCPU-hours."]}}